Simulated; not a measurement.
{"formula": "LiMnFeF6", "space_group": "P321", "property": "orbital make-up of the electronic states", "method": {"name": "r²SCAN+U (U = 1.7 eV on Mn and 2.5 eV on Fe), with Löwdin's projections of the states", "program": "our DFT code", "known_error": "In our tests on eleven compounds of Cr to Ni, VASP's U, which acts on other orbitals than our DFT code's, gave the d states 1 to 9 points more of the valence edge, in one made the lowest empty state another band's, and moved the d states' centre up by up to 0.4 eV and the anion's p down by up to 0.6 in the five where those were compared, while another choice of orbitals often changes a share by 10 to 60% of itself."}, "notes": ["Our DFT code projects the states on free atoms' orbitals, made orthogonal by Löwdin's method, and our own script averages over energy, so counts and shares are approximate.", "A shell's centre is the mean energy of the middle 80% of its filled states, over all its element's atoms, and its marks are the means around their 10% and 90% points. Its count includes its share of the bonds, so a formally empty shell has one too.", "What a shell has below the lowest energy that is counted, as in the 2s bands of N, O and F, is left out, so its count can be short.", "Energies are from the valence-band top, and states are counted down to −12 eV. A shell may have gaps between its marks, so its centre is a mean and needn't be a level. Weight in a distant band can pull a mark far out, and the centre too.", "The U lowers the filled states of the shell that it acts on and raises the empty ones, so these figures depend on its size.", "The shares of the highest filled and the lowest empty state are means over any states that are degenerate with them. Those within 0.3 eV can differ, since a flatter band nearby can outweigh that state.", "The rest of the states lies in shells that aren't named, such as most elements' outer s, or in no orbital, as between the atoms. Most metals' empty p shells aren't projected on, so their neighbours' counts and shares take in part of that weight.", "The remaining notes are on the crystal's structure and ground state.", "In our tests on five chlorides and bromides, the gap in r²SCAN with a U was up to 1.5 eV too narrow. We have tested no fluoride, whose gap may be several eV too narrow.", "r²SCAN+U can choose the wrong magnetic order, or give one to a crystal that really has none."], "values": {"filled_shells": {"Mn 3d": {"electrons_per_atom": 5.1, "centre_eV": -1.68, "lower_mark_eV": -5.0, "upper_mark_eV": -0.2}, "Fe 3d": {"electrons_per_atom": 5.5, "centre_eV": -6.8, "lower_mark_eV": -8.1, "upper_mark_eV": -2.9}, "F 2p": {"electrons_per_atom": 5.7, "centre_eV": -4.26, "lower_mark_eV": -6.1, "upper_mark_eV": -2.8}}, "shares_within_0.3_eV_of_the_valence_band_top_percent": {"Mn 3d": 69, "F 2p": 25, "Fe 3d": 3, "the rest": 2}, "shares_within_0.3_eV_of_the_conduction_band_bottom_percent": {"Fe 3d": 92, "F 2p": 7, "Mn 3d": 1, "the rest": 1}, "shares_of_the_highest_filled_state_percent": {"Mn 3d": 67, "F 2p": 31, "the rest": 2}, "shares_of_the_lowest_empty_state_percent": {"Fe 3d": 93, "F 2p": 5, "the rest": 1}}, "structure": {"cell": {"a": 8.654, "c": 4.657}, "sites": [["Li", "1a", 0, 0, 0], ["Li", "2d", "1/3", "2/3", 0.4955], ["Mn", "3e", 0.6453, 0, 0], ["Fe", "3f", 0.3119, 0, 0.5], ["F", "6g", 0.1101, 0.221, 0.2409], ["F", "6g", 0.1092, 0.5331, 0.2703], ["F", "6g", 0.2176, 0.4389, 0.7246]], "relaxed_in": "r²SCAN+U (U = 1.7 eV on Mn and 2.5 eV on Fe)", "starting_structure": "a calculated one from the Materials Project"}, "ground_state": {"method": "r²SCAN+U", "program": "our DFT code", "energy_above_hull_meV_per_atom": 0, "magnetic_order": "ferrimagnetic"}, "run_times": {"this_property": ["Our DFT code, r²SCAN+U single point with density of states (27 atoms, 96 k-points, 768-point k-mesh for the density of states, spin-polarised): 93 s on 16 vCPUs (AMD EPYC)."]}}